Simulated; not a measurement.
{"material": "amorphous Mg₀.₆Nb₀.₄O₁.₆ on GaN", "family": "amorphous insulators on GaN and silicon carbide", "design": {"channel": "GaN", "host": "Mg", "guest": "Nb", "share": 0.4, "nitrogen": 0}, "what": "one periodic stack of amorphous Mg₀.₆Nb₀.₄O₁.₆ and GaN(0001), with two interfaces", "formula": "Ga120Mg27Nb18H18N120O81", "method": "Quenched from the melt with the learned potential PET-MAD, and partly relaxed in r²SCAN with the channel's inner planes held. The barriers use this stack's line-up, HSE06 edges for the channel, and dielectric-dependent PBE0 edges for the vibrating glass. The channel is two mirrored halves, whose backs are capped with hydrogen and face each other across a gap.", "check_against_measurements": {"summary": "Barriers for holes were compared with 18 photoemission values from three groups, mostly of simple oxides on GaN. A change of insulator within one group's values was 0.63 eV off, against 1.03 eV for predicting no change, but among the metal oxides alone it was hardly better than predicting no change. Barriers for electrons failed the same check (1.6 eV off, no better than no change), and oxynitrides, the interface's own dipole and the other properties are unchecked.", "properties": {"barrier for holes": {"bar": "missed, with an error in a change of 0.63 eV, where 0.5 was allowed and predicting no change gives 1.03", "least_change_taken_as_resolved": "0.65 eV"}}, "failed": {"barrier for electrons": "an error in a change of 1.63 eV, against a bar of 0.50 and 1.60 for predicting no change"}}, "known_limit": "Against 12 measured cases on GaN and SiC, ten of this method's conduction edges were within about 0.8 eV, as often high as low. MgO's was about 3 eV too low, and that of an oxide of Al and Ti 1.5 eV too high. So a change in the barrier for electrons between insulators was no better than predicting none.", "caveats": ["By our own rule, a cell is partly crystallised if its cations' strongest Bragg peak is over half a perfect crystal's. Glassy ones have 0.15 to 0.4 of it, and some lie between.", "The hybrid's gaps of these glasses can miss those of real films by about 2 eV either way. Silica's is 9.9 eV against a measured 8.9 (Afanas'ev and Stesmans, 2000), and MgO's barriers on GaN are 2.3 eV for holes and 0.1 for electrons, against a measured 1.2 and 2.8 (Supardan and colleagues, 2019)."], "why_null": "On GaN, this method put the conduction edge about 3 eV too low for MgO, and 1.5 eV too high for an oxide of Al and Ti, so it gives no barrier for electrons for insulators like those.", "against_photoemission": "This very pair wasn't compared. In the check's MgO on GaN, the insulator's conduction edge over the channel's valence edge is 2.91 eV below one group's measured value, and the barrier for holes is 1.12 eV above one group's measured value. This design may miss by another amount.", "quench_ps": 13.8, "partly_crystallised": false, "strongest_bragg_peak_of_the_cations": 0.316, "barriers_ev": {"electrons": null, "holes": 1.661}, "r2scan_gap_at_one_k_point_ev": 2.367, "largest_force_left_ev_angstrom": 0.085, "structure_from_learned_potential": {"lattice_angstrom": [[9.567, 5.524, 0.0], [-9.567, 5.524, 0.0], [0.0, 0.0, 46.328]], "sites_fractional": [["Ga", 0.0027, 0.4991, 0.6078], ["Ga", 0.1683, 0.834, 0.6053], ["Ga", 0.9987, 0.9983, 0.6047], ["Ga", 0.167, 0.3336, 0.6042], ["Ga", 0.3413, 0.67, 0.6072], ["Ga", 0.3333, 0.1658, 0.6047], ["Ga", 0.4989, 0.4954, 0.6025], ["Ga", 0.6689, 0.8355, 0.6071], ["Ga", 0.5011, 0.0007, 0.6065], ["Ga", 0.6695, 0.3357, 0.6058], ["Ga", 0.8368, 0.6648, 0.6062], ["Ga", 0.8366, 0.168, 0.6056], ["N", 0.1706, 0.6667, 0.5929], ["N", 0.334, 0.0008, 0.5915], ["N", 0.1662, 0.1658, 0.5916], ["N", 0.3333, 0.5005, 0.5911], ["N", 0.504, 0.8356, 0.5917], ["N", 0.5008, 0.3298, 0.5909], ["N", 0.6686, 0.6661, 0.593], ["N", 0.8329, 0.0001, 0.5915], ["N", 0.6699, 0.1688, 0.5928], ["N", 0.8382, 0.5003, 0.5919], ["N", 0.0005, 0.8321, 0.5915], ["N", 0.0015, 0.334, 0.5917], ["Ga", 0.1672, 0.6662, 0.5505], ["Ga", 0.3335, 0.9998, 0.5496], ["Ga", 0.1665, 0.1663, 0.5494], ["Ga", 0.3328, 0.5008, 0.5492], ["Ga", 0.5004, 0.8335, 0.55], ["Ga", 0.5003, 0.3323, 0.549], ["Ga", 0.6679, 0.6677, 0.55], ["Ga", 0.8328, 0.9999, 0.5497], ["Ga", 0.667, 0.1668, 0.5502], ["Ga", 0.8346, 0.5002, 0.55], ["Ga", 0.0002, 0.8329, 0.5496], ["Ga", 0.9998, 0.3338, 0.5497], ["N", 0.0, 0.5, 0.5358], ["N", 0.1667, 0.8333, 0.5358], ["N", 0.0, 0.0, 0.5358], ["N", 0.1667, 0.3333, 0.5358], ["N", 0.3333, 0.6667, 0.5358], ["N", 0.3333, 0.1667, 0.5358], ["N", 0.5, 0.5, 0.5358], ["N", 0.6667, 0.8333, 0.5358], ["N", 0.5, 0.0, 0.5358], ["N", 0.6667, 0.3333, 0.5358], ["N", 0.8333, 0.6667, 0.5358], ["N", 0.8333, 0.1667, 0.5358], ["Ga", 0.0, 0.5, 0.4935], ["Ga", 0.1667, 0.8333, 0.4935], ["Ga", 0.0, 0.0, 0.4935], ["Ga", 0.1667, 0.3333, 0.4935], ["Ga", 0.3333, 0.6667, 0.4935], ["Ga", 0.3333, 0.1667, 0.4935], ["Ga", 0.5, 0.5, 0.4935], ["Ga", 0.6667, 0.8333, 0.4935], ["Ga", 0.5, 0.0, 0.4935], ["Ga", 0.6667, 0.3333, 0.4935], ["Ga", 0.8333, 0.6667, 0.4935], ["Ga", 0.8333, 0.1667, 0.4935], ["N", 0.1667, 0.6667, 0.4797], ["N", 0.3333, 1.0, 0.4797], ["N", 0.1667, 0.1667, 0.4797], ["N", 0.3333, 0.5, 0.4797], ["N", 0.5, 0.8333, 0.4797], ["N", 0.5, 0.3333, 0.4797], ["N", 0.6667, 0.6667, 0.4797], ["N", 0.8333, 1.0, 0.4797], ["N", 0.6667, 0.1667, 0.4797], ["N", 0.8333, 0.5, 0.4797], ["N", 0.0, 0.8333, 0.4797], ["N", 1.0, 0.3333, 0.4797], ["Ga", 0.1667, 0.6667, 0.4375], ["Ga", 0.3333, 1.0, 0.4375], ["Ga", 0.1667, 0.1667, 0.4375], ["Ga", 0.3333, 0.5, 0.4375], ["Ga", 0.5, 0.8333, 0.4375], ["Ga", 0.5, 0.3333, 0.4375], ["Ga", 0.6667, 0.6667, 0.4375], ["Ga", 0.8333, 1.0, 0.4375], ["Ga", 0.6667, 0.1667, 0.4375], ["Ga", 0.8333, 0.5, 0.4375], ["Ga", 0.0, 0.8333, 0.4375], ["Ga", 1.0, 0.3333, 0.4375], ["N", 0.0, 0.5, 0.4236], ["N", 0.1667, 0.8333, 0.4236], ["N", 0.0, 0.0, 0.4236], ["N", 0.1667, 0.3333, 0.4236], ["N", 0.3333, 0.6667, 0.4236], ["N", 0.3333, 0.1667, 0.4236], ["N", 0.5, 0.5, 0.4236], ["N", 0.6667, 0.8333, 0.4236], ["N", 0.5, 0.0, 0.4236], ["N", 0.6667, 0.3333, 0.4236], ["N", 0.8333, 0.6667, 0.4236], ["N", 0.8333, 0.1667, 0.4236], ["Ga", 0.0, 0.5, 0.3814], ["Ga", 0.1667, 0.8333, 0.3814], ["Ga", 0.0, 0.0, 0.3814], ["Ga", 0.1667, 0.3333, 0.3814], ["Ga", 0.3333, 0.6667, 0.3814], ["Ga", 0.3333, 0.1667, 0.3814], ["Ga", 0.5, 0.5, 0.3814], ["Ga", 0.6667, 0.8333, 0.3814], ["Ga", 0.5, 0.0, 0.3814], ["Ga", 0.6667, 0.3333, 0.3814], ["Ga", 0.8333, 0.6667, 0.3814], ["Ga", 0.8333, 0.1667, 0.3814], ["N", 0.1667, 0.6667, 0.3676], ["N", 0.3333, 1.0, 0.3676], ["N", 0.1667, 0.1667, 0.3676], ["N", 0.3333, 0.5, 0.3676], ["N", 0.5, 0.8333, 0.3676], ["N", 0.5, 0.3333, 0.3676], ["N", 0.6667, 0.6667, 0.3676], ["N", 0.8333, 1.0, 0.3676], ["N", 0.6667, 0.1667, 0.3676], ["N", 0.8333, 0.5, 0.3676], ["N", 0.0, 0.8333, 0.3676], ["N", 1.0, 0.3333, 0.3676], ["H", 0.3333, 1.0, 0.3456], ["H", 0.1667, 0.1667, 0.3456], ["H", 0.3333, 0.5, 0.3456], ["H", 0.5, 0.8333, 0.3456], ["H", 0.6667, 0.6667, 0.3456], ["H", 0.6667, 0.1667, 0.3456], ["H", 0.8333, 0.5, 0.3456], ["H", 0.0, 0.8333, 0.3456], ["H", 1.0, 0.3333, 0.3456], ["Ga", 0.0046, 0.5027, 0.9988], ["Ga", 0.1705, 0.8361, 0.9981], ["Ga", 0.0037, 0.0005, 0.0008], ["Ga", 0.1708, 0.3378, 0.0012], ["Ga", 0.3417, 0.6708, 0.002], ["Ga", 0.3374, 0.1687, 0.0001], ["Ga", 0.5058, 0.5014, 0.0024], ["Ga", 0.6717, 0.8346, 0.0013], ["Ga", 0.5052, 0.0007, 0.0001], ["Ga", 0.675, 0.3386, 0.9992], ["Ga", 0.8391, 0.6685, 0.0006], ["Ga", 0.8391, 0.1706, 0.9979], ["N", 0.1711, 0.6702, 0.013], ["N", 0.3373, 0.0016, 0.013], ["N", 0.1711, 0.1698, 0.0136], ["N", 0.3387, 0.5023, 0.0152], ["N", 0.5064, 0.8371, 0.0153], ["N", 0.505, 0.3324, 0.0137], ["N", 0.6727, 0.6681, 0.0143], ["N", 0.8388, 0.0037, 0.0133], ["N", 0.6709, 0.1698, 0.013], ["N", 0.839, 0.5019, 0.0141], ["N", 0.0049, 0.8344, 0.014], ["N", 0.0038, 0.337, 0.0139], ["Ga", 0.1666, 0.6671, 0.0555], ["Ga", 0.3337, 0.9997, 0.0556], ["Ga", 0.1674, 0.1673, 0.056], ["Ga", 0.3337, 0.5002, 0.0567], ["Ga", 0.5008, 0.8341, 0.0567], ["Ga", 0.5009, 0.3325, 0.0561], ["Ga", 0.6679, 0.6671, 0.0564], ["Ga", 0.8343, 0.0013, 0.0557], ["Ga", 0.6676, 0.1673, 0.0554], ["Ga", 0.8342, 0.4998, 0.056], ["Ga", 0.001, 0.8332, 0.056], ["Ga", 0.9999, 0.3339, 0.0557], ["N", 0.0, 0.5, 0.0699], ["N", 0.1667, 0.8333, 0.0699], ["N", 0.0, 0.0, 0.0699], ["N", 0.1667, 0.3333, 0.0699], ["N", 0.3333, 0.6667, 0.0699], ["N", 0.3333, 0.1667, 0.0699], ["N", 0.5, 0.5, 0.0699], ["N", 0.6667, 0.8333, 0.0699], ["N", 0.5, 0.0, 0.0699], ["N", 0.6667, 0.3333, 0.0699], ["N", 0.8333, 0.6667, 0.0699], ["N", 0.8333, 0.1667, 0.0699], ["Ga", 0.0, 0.5, 0.1121], ["Ga", 0.1667, 0.8333, 0.1121], ["Ga", 0.0, 0.0, 0.1121], ["Ga", 0.1667, 0.3333, 0.1121], ["Ga", 0.3333, 0.6667, 0.1121], ["Ga", 0.3333, 0.1667, 0.1121], ["Ga", 0.5, 0.5, 0.1121], ["Ga", 0.6667, 0.8333, 0.1121], ["Ga", 0.5, 0.0, 0.1121], ["Ga", 0.6667, 0.3333, 0.1121], ["Ga", 0.8333, 0.6667, 0.1121], ["Ga", 0.8333, 0.1667, 0.1121], ["N", 0.1667, 0.6667, 0.1259], ["N", 0.3333, 1.0, 0.1259], ["N", 0.1667, 0.1667, 0.1259], ["N", 0.3333, 0.5, 0.1259], ["N", 0.5, 0.8333, 0.1259], ["N", 0.5, 0.3333, 0.1259], ["N", 0.6667, 0.6667, 0.1259], ["N", 0.8333, 1.0, 0.1259], ["N", 0.6667, 0.1667, 0.1259], ["N", 0.8333, 0.5, 0.1259], ["N", 0.0, 0.8333, 0.1259], ["N", 1.0, 0.3333, 0.1259], ["Ga", 0.1667, 0.6667, 0.1682], ["Ga", 0.3333, 1.0, 0.1682], ["Ga", 0.1667, 0.1667, 0.1682], ["Ga", 0.3333, 0.5, 0.1682], ["Ga", 0.5, 0.8333, 0.1682], ["Ga", 0.5, 0.3333, 0.1682], ["Ga", 0.6667, 0.6667, 0.1682], ["Ga", 0.8333, 1.0, 0.1682], ["Ga", 0.6667, 0.1667, 0.1682], ["Ga", 0.8333, 0.5, 0.1682], ["Ga", 0.0, 0.8333, 0.1682], ["Ga", 1.0, 0.3333, 0.1682], ["N", 0.0, 0.5, 0.182], ["N", 0.1667, 0.8333, 0.182], ["N", 0.0, 0.0, 0.182], ["N", 0.1667, 0.3333, 0.182], ["N", 0.3333, 0.6667, 0.182], ["N", 0.3333, 0.1667, 0.182], ["N", 0.5, 0.5, 0.182], ["N", 0.6667, 0.8333, 0.182], ["N", 0.5, 0.0, 0.182], ["N", 0.6667, 0.3333, 0.182], ["N", 0.8333, 0.6667, 0.182], ["N", 0.8333, 0.1667, 0.182], ["Ga", 0.0, 0.5, 0.2242], ["Ga", 0.1667, 0.8333, 0.2242], ["Ga", 0.0, 0.0, 0.2242], ["Ga", 0.1667, 0.3333, 0.2242], ["Ga", 0.3333, 0.6667, 0.2242], ["Ga", 0.3333, 0.1667, 0.2242], ["Ga", 0.5, 0.5, 0.2242], ["Ga", 0.6667, 0.8333, 0.2242], ["Ga", 0.5, 0.0, 0.2242], ["Ga", 0.6667, 0.3333, 0.2242], ["Ga", 0.8333, 0.6667, 0.2242], ["Ga", 0.8333, 0.1667, 0.2242], ["N", 0.1667, 0.6667, 0.2381], ["N", 0.3333, 1.0, 0.2381], ["N", 0.1667, 0.1667, 0.2381], ["N", 0.3333, 0.5, 0.2381], ["N", 0.5, 0.8333, 0.2381], ["N", 0.5, 0.3333, 0.2381], ["N", 0.6667, 0.6667, 0.2381], ["N", 0.8333, 1.0, 0.2381], ["N", 0.6667, 0.1667, 0.2381], ["N", 0.8333, 0.5, 0.2381], ["N", 0.0, 0.8333, 0.2381], ["N", 1.0, 0.3333, 0.2381], ["H", 0.3333, 1.0, 0.2601], ["H", 0.1667, 0.1667, 0.2601], ["H", 0.3333, 0.5, 0.2601], ["H", 0.5, 0.8333, 0.2601], ["H", 0.6667, 0.6667, 0.2601], ["H", 0.6667, 0.1667, 0.2601], ["H", 0.8333, 0.5, 0.2601], ["H", 0.0, 0.8333, 0.2601], ["H", 1.0, 0.3333, 0.2601], ["O", 0.8555, 0.8508, 0.697], ["Nb", 0.5131, 0.2305, 0.7246], ["O", 0.9113, 0.3164, 0.7482], ["O", 0.4879, 0.477, 0.9628], ["O", 0.3792, 0.8067, 0.9113], ["Mg", 0.1985, 0.6863, 0.9405], ["O", 0.391, 0.2149, 0.801], ["Mg", 0.6753, 0.3304, 0.8878], ["O", 0.2014, 0.3557, 0.8018], ["O", 0.2505, 0.725, 0.8614], ["Mg", 0.6925, 0.8536, 0.7212], ["O", 0.0427, 0.814, 0.8505], ["O", 0.3609, 0.678, 0.9624], ["O", 0.0195, 0.1592, 0.6917], ["Mg", 0.744, 0.1354, 0.7639], ["Mg", 0.1837, 0.6732, 0.6602], ["Mg", 0.6701, 0.6785, 0.8884], ["O", 0.2135, 0.4714, 0.8659], ["O", 0.6293, 0.5622, 0.6857], ["Mg", 0.2305, 0.0239, 0.7921], ["O", 0.5402, 0.19, 0.9125], ["O", 0.4677, 0.7685, 0.8079], ["Nb", 0.0679, 0.3317, 0.7689], ["Nb", 0.548, 0.8551, 0.9371], ["O", 0.0708, 0.7436, 0.7438], ["O", 0.3435, 0.4808, 0.6916], ["Mg", 0.0044, 0.5269, 0.7349], ["Nb", 0.2553, 0.8905, 0.7271], ["Mg", 0.0095, 0.4089, 0.8792], ["O", 0.171, 0.3221, 0.6454], ["Nb", 0.7482, 0.508, 0.6742], ["O", 0.1824, 0.3667, 0.9614], ["Nb", 0.3537, 0.3485, 0.8169], ["O", 0.0213, 0.6547, 0.9094], ["Mg", 0.3246, 0.6652, 0.7785], ["O", 0.3627, 0.6805, 0.6467], ["O", 0.4142, 0.052, 0.7041], ["O", 0.6769, 0.3765, 0.6444], ["O", 0.7168, 0.0039, 0.6936], ["O", 0.855, 0.6615, 0.6464], ["O", 0.9744, 0.9754, 0.6441], ["O", 0.7401, 0.4572, 0.7941], ["O", 0.3269, 0.2407, 0.702], ["O", 0.8707, 0.1724, 0.6457], ["O", 0.7594, 0.6924, 0.7484], ["O", 0.0049, 0.2467, 0.8979], ["Nb", 0.3453, 0.6381, 0.8818], ["Nb", 0.1763, 0.0166, 0.938], ["Mg", 0.8955, 0.8579, 0.8451], ["O", 0.6618, 0.3359, 0.7014], ["Nb", 0.4821, 0.9416, 0.8197], ["O", 0.6306, 0.0993, 0.8022], ["Nb", 0.9209, 0.7731, 0.7266], ["O", 0.3238, 0.1712, 0.6456], ["Mg", 0.6333, 0.5276, 0.771], ["O", 0.0238, 0.4964, 0.647], ["O", 0.3596, 0.374, 0.914], ["O", 0.3762, 0.576, 0.7466], ["O", 0.6002, 0.1907, 0.7537], ["O", 0.5161, 0.5186, 0.8052], ["O", 0.6754, 0.001, 0.9141], ["O", 0.9263, 0.1619, 0.7898], ["Mg", 0.4435, 0.0035, 0.896], ["Mg", 0.5849, 0.2482, 0.7949], ["O", 0.7451, 0.9585, 0.7568], ["O", 0.1189, 0.9155, 0.7014], ["Mg", 0.1282, 0.1024, 0.72], ["O", 0.1281, 0.5239, 0.7706], ["O", 0.1676, 0.8375, 0.6454], ["O", 0.746, 0.6391, 0.8471], ["O", 0.8483, 0.649, 0.961], ["Mg", 0.0051, 0.8381, 0.6638], ["O", 0.5144, 0.7494, 0.6993], ["Nb", 0.3517, 0.4947, 0.9402], ["O", 0.934, 0.5034, 0.8528], ["Nb", 0.323, 0.3287, 0.6654], ["O", 0.8987, 0.6031, 0.7046], ["O", 0.6884, 0.3571, 0.9586], ["O", 0.4993, 0.6634, 0.9165], ["Nb", 0.127, 0.774, 0.8784], ["O", 0.319, 0.2987, 0.8539], ["O", 0.0516, 0.001, 0.8053], ["Mg", 0.1946, 0.2766, 0.8867], ["O", 0.8455, 0.3652, 0.9112], ["O", 0.3323, 0.1624, 0.9586], ["O", 0.2924, 0.7914, 0.6933], ["O", 0.3197, 0.9232, 0.8064], ["O", 0.7751, 0.8505, 0.8115], ["O", 0.1825, 0.8488, 0.9577], ["Mg", 0.6885, 0.18, 0.9379], ["O", 0.2347, 0.9358, 0.9004], ["Mg", 0.0382, 0.3542, 0.6707], ["Nb", 0.846, 0.5242, 0.9341], ["O", 0.4655, 0.4669, 0.6422], ["O", 0.9893, 0.9519, 0.7489], ["O", 0.128, 0.093, 0.9088], ["O", 0.0311, 0.9916, 0.9615], ["Nb", 0.7835, 0.5017, 0.834], ["O", 0.5275, 0.9913, 0.9604], ["O", 0.5029, 0.3752, 0.7463], ["O", 0.5016, 0.9849, 0.8578], ["Mg", 0.5234, 0.6439, 0.6649], ["O", 0.5055, 0.6643, 0.8627], ["O", 0.0095, 0.5145, 0.9583], ["O", 0.6406, 0.3359, 0.8469], ["O", 0.2841, 0.0409, 0.7504], ["O", 0.3321, 0.7827, 0.7452], ["O", 0.1324, 0.5168, 0.7037], ["Mg", 0.5898, 0.6999, 0.8244], ["O", 0.215, 0.5325, 0.9172], ["O", 0.4903, 0.0063, 0.6451], ["O", 0.8497, 0.1925, 0.9593], ["O", 0.6641, 0.8258, 0.9618], ["O", 0.7053, 0.5127, 0.9081], ["O", 0.6682, 0.8419, 0.647], ["Mg", 0.3548, 0.3996, 0.73], ["Nb", 0.3272, 0.6442, 0.7136], ["Mg", 0.5008, 0.322, 0.9363], ["O", 0.161, 0.2735, 0.7443], ["Mg", 0.8774, 0.0433, 0.9024], ["O", 0.824, 0.8715, 0.8825], ["Nb", 0.8653, 0.0314, 0.6702], ["Mg", 0.0086, 0.3382, 0.9377], ["Nb", 0.8944, 0.9763, 0.7835], ["Mg", 0.5349, 0.8931, 0.669], ["Mg", 0.3348, 0.0076, 0.6637]]}, "structure_after_r2scan": {"lattice_angstrom": [[9.567, 5.524, 0.0], [-9.567, 5.524, 0.0], [0.0, 0.0, 46.328]], "sites_fractional": [["Ga", 0.0014, 0.4996, 0.6073], ["Ga", 0.1669, 0.8362, 0.6051], ["Ga", 0.9969, 0.9989, 0.6047], ["Ga", 0.1656, 0.3342, 0.604], ["Ga", 0.3397, 0.671, 0.6069], ["Ga", 0.3325, 0.1676, 0.6047], ["Ga", 0.4972, 0.4959, 0.6027], ["Ga", 0.6678, 0.8363, 0.6071], ["Ga", 0.4999, 0.0018, 0.6064], ["Ga", 0.6685, 0.3367, 0.606], ["Ga", 0.8354, 0.6647, 0.6066], ["Ga", 0.8355, 0.1686, 0.6056], ["N", 0.1695, 0.6685, 0.5928], ["N", 0.3333, 0.0025, 0.5915], ["N", 0.165, 0.1664, 0.5916], ["N", 0.332, 0.5014, 0.5912], ["N", 0.503, 0.8366, 0.5917], ["N", 0.5001, 0.3311, 0.591], ["N", 0.6675, 0.6665, 0.5932], ["N", 0.8319, 0.0011, 0.5915], ["N", 0.669, 0.1698, 0.5929], ["N", 0.8369, 0.501, 0.5919], ["N", 0.9984, 0.8325, 0.5916], ["N", 0.0002, 0.3343, 0.5916], ["Ga", 0.1672, 0.6666, 0.5504], ["Ga", 0.3335, 0.0001, 0.5496], ["Ga", 0.1664, 0.1664, 0.5494], ["Ga", 0.3327, 0.5009, 0.5493], ["Ga", 0.5004, 0.8338, 0.55], ["Ga", 0.5003, 0.3325, 0.5491], ["Ga", 0.6678, 0.6678, 0.5502], ["Ga", 0.8326, 0.0, 0.5497], ["Ga", 0.6669, 0.167, 0.5503], ["Ga", 0.8343, 0.5004, 0.55], ["Ga", 0.9997, 0.8328, 0.5497], ["Ga", 0.9996, 0.3338, 0.5496], ["N", 0.0, 0.5, 0.5358], ["N", 0.1667, 0.8333, 0.5358], ["N", 0.0, 0.0, 0.5358], ["N", 0.1667, 0.3333, 0.5358], ["N", 0.3333, 0.6667, 0.5358], ["N", 0.3333, 0.1667, 0.5358], ["N", 0.5, 0.5, 0.5358], ["N", 0.6667, 0.8333, 0.5358], ["N", 0.5, 0.0, 0.5358], ["N", 0.6667, 0.3333, 0.5358], ["N", 0.8333, 0.6667, 0.5358], ["N", 0.8333, 0.1667, 0.5358], ["Ga", 0.0, 0.5, 0.4935], ["Ga", 0.1667, 0.8333, 0.4935], ["Ga", 0.0, 0.0, 0.4935], ["Ga", 0.1667, 0.3333, 0.4935], ["Ga", 0.3333, 0.6667, 0.4935], ["Ga", 0.3333, 0.1667, 0.4935], ["Ga", 0.5, 0.5, 0.4935], ["Ga", 0.6667, 0.8333, 0.4935], ["Ga", 0.5, 0.0, 0.4935], ["Ga", 0.6667, 0.3333, 0.4935], ["Ga", 0.8333, 0.6667, 0.4935], ["Ga", 0.8333, 0.1667, 0.4935], ["N", 0.1667, 0.6667, 0.4797], ["N", 0.3333, 1.0, 0.4797], ["N", 0.1667, 0.1667, 0.4797], ["N", 0.3333, 0.5, 0.4797], ["N", 0.5, 0.8333, 0.4797], ["N", 0.5, 0.3333, 0.4797], ["N", 0.6667, 0.6667, 0.4797], ["N", 0.8333, 1.0, 0.4797], ["N", 0.6667, 0.1667, 0.4797], ["N", 0.8333, 0.5, 0.4797], ["N", 0.0, 0.8333, 0.4797], ["N", 1.0, 0.3333, 0.4797], ["Ga", 0.1667, 0.6667, 0.4375], ["Ga", 0.3333, 1.0, 0.4375], ["Ga", 0.1667, 0.1667, 0.4375], ["Ga", 0.3333, 0.5, 0.4375], ["Ga", 0.5, 0.8333, 0.4375], ["Ga", 0.5, 0.3333, 0.4375], ["Ga", 0.6667, 0.6667, 0.4375], ["Ga", 0.8333, 1.0, 0.4375], ["Ga", 0.6667, 0.1667, 0.4375], ["Ga", 0.8333, 0.5, 0.4375], ["Ga", 0.0, 0.8333, 0.4375], ["Ga", 1.0, 0.3333, 0.4375], ["N", 0.0, 0.5, 0.4236], ["N", 0.1667, 0.8333, 0.4236], ["N", 0.0, 0.0, 0.4236], ["N", 0.1667, 0.3333, 0.4236], ["N", 0.3333, 0.6667, 0.4236], ["N", 0.3333, 0.1667, 0.4236], ["N", 0.5, 0.5, 0.4236], ["N", 0.6667, 0.8333, 0.4236], ["N", 0.5, 0.0, 0.4236], ["N", 0.6667, 0.3333, 0.4236], ["N", 0.8333, 0.6667, 0.4236], ["N", 0.8333, 0.1667, 0.4236], ["Ga", 0.0, 0.5, 0.3814], ["Ga", 0.1667, 0.8333, 0.3814], ["Ga", 0.0, 0.0, 0.3814], ["Ga", 0.1667, 0.3333, 0.3814], ["Ga", 0.3333, 0.6667, 0.3814], ["Ga", 0.3333, 0.1667, 0.3814], ["Ga", 0.5, 0.5, 0.3814], ["Ga", 0.6667, 0.8333, 0.3814], ["Ga", 0.5, 0.0, 0.3814], ["Ga", 0.6667, 0.3333, 0.3814], ["Ga", 0.8333, 0.6667, 0.3814], ["Ga", 0.8333, 0.1667, 0.3814], ["N", 0.1667, 0.6667, 0.3676], ["N", 0.3333, 1.0, 0.3676], ["N", 0.1667, 0.1667, 0.3676], ["N", 0.3333, 0.5, 0.3676], ["N", 0.5, 0.8333, 0.3676], ["N", 0.5, 0.3333, 0.3676], ["N", 0.6667, 0.6667, 0.3676], ["N", 0.8333, 1.0, 0.3676], ["N", 0.6667, 0.1667, 0.3676], ["N", 0.8333, 0.5, 0.3676], ["N", 0.0, 0.8333, 0.3676], ["N", 1.0, 0.3333, 0.3676], ["H", 0.3333, 1.0, 0.3456], ["H", 0.1667, 0.1667, 0.3456], ["H", 0.3333, 0.5, 0.3456], ["H", 0.5, 0.8333, 0.3456], ["H", 0.6667, 0.6667, 0.3456], ["H", 0.6667, 0.1667, 0.3456], ["H", 0.8333, 0.5, 0.3456], ["H", 0.0, 0.8333, 0.3456], ["H", 1.0, 0.3333, 0.3456], ["Ga", 0.9983, 0.499, 0.9987], ["Ga", 0.1662, 0.8338, 0.9984], ["Ga", 0.999, 0.9975, 0.0001], ["Ga", 0.1659, 0.335, 0.0013], ["Ga", 0.3362, 0.6684, 0.002], ["Ga", 0.3318, 0.165, 0.9999], ["Ga", 0.5006, 0.4986, 0.0021], ["Ga", 0.6667, 0.8318, 0.0008], ["Ga", 0.5003, 0.998, 0.0005], ["Ga", 0.669, 0.3346, 0.9993], ["Ga", 0.8341, 0.6654, 0.0004], ["Ga", 0.8333, 0.167, 0.9976], ["N", 0.1656, 0.6669, 0.013], ["N", 0.3329, 0.9992, 0.0133], ["N", 0.1662, 0.1666, 0.0134], ["N", 0.3342, 0.5001, 0.015], ["N", 0.5021, 0.8343, 0.0152], ["N", 0.4998, 0.3297, 0.0136], ["N", 0.6681, 0.6656, 0.0141], ["N", 0.8343, 0.0006, 0.013], ["N", 0.6668, 0.167, 0.0132], ["N", 0.8337, 0.4988, 0.014], ["N", 0.0002, 0.8319, 0.0138], ["N", 0.9985, 0.3337, 0.0137], ["Ga", 0.1657, 0.6666, 0.0555], ["Ga", 0.3332, 0.9995, 0.0556], ["Ga", 0.1667, 0.1667, 0.0559], ["Ga", 0.3332, 0.5, 0.0566], ["Ga", 0.5005, 0.8338, 0.0566], ["Ga", 0.5003, 0.3322, 0.056], ["Ga", 0.6673, 0.6669, 0.0562], ["Ga", 0.8337, 0.0009, 0.0555], ["Ga", 0.6671, 0.167, 0.0554], ["Ga", 0.8335, 0.4996, 0.0559], ["Ga", 0.0003, 0.833, 0.0558], ["Ga", 0.9991, 0.3335, 0.0556], ["N", 0.0, 0.5, 0.0699], ["N", 0.1667, 0.8333, 0.0699], ["N", 0.0, 0.0, 0.0699], ["N", 0.1667, 0.3333, 0.0699], ["N", 0.3333, 0.6667, 0.0699], ["N", 0.3333, 0.1667, 0.0699], ["N", 0.5, 0.5, 0.0699], ["N", 0.6667, 0.8333, 0.0699], ["N", 0.5, 0.0, 0.0699], ["N", 0.6667, 0.3333, 0.0699], ["N", 0.8333, 0.6667, 0.0699], ["N", 0.8333, 0.1667, 0.0699], ["Ga", 0.0, 0.5, 0.1121], ["Ga", 0.1667, 0.8333, 0.1121], ["Ga", 0.0, 0.0, 0.1121], ["Ga", 0.1667, 0.3333, 0.1121], ["Ga", 0.3333, 0.6667, 0.1121], ["Ga", 0.3333, 0.1667, 0.1121], ["Ga", 0.5, 0.5, 0.1121], ["Ga", 0.6667, 0.8333, 0.1121], ["Ga", 0.5, 0.0, 0.1121], ["Ga", 0.6667, 0.3333, 0.1121], ["Ga", 0.8333, 0.6667, 0.1121], ["Ga", 0.8333, 0.1667, 0.1121], ["N", 0.1667, 0.6667, 0.1259], ["N", 0.3333, 1.0, 0.1259], ["N", 0.1667, 0.1667, 0.1259], ["N", 0.3333, 0.5, 0.1259], ["N", 0.5, 0.8333, 0.1259], ["N", 0.5, 0.3333, 0.1259], ["N", 0.6667, 0.6667, 0.1259], ["N", 0.8333, 1.0, 0.1259], ["N", 0.6667, 0.1667, 0.1259], ["N", 0.8333, 0.5, 0.1259], ["N", 0.0, 0.8333, 0.1259], ["N", 1.0, 0.3333, 0.1259], ["Ga", 0.1667, 0.6667, 0.1682], ["Ga", 0.3333, 1.0, 0.1682], ["Ga", 0.1667, 0.1667, 0.1682], ["Ga", 0.3333, 0.5, 0.1682], ["Ga", 0.5, 0.8333, 0.1682], ["Ga", 0.5, 0.3333, 0.1682], ["Ga", 0.6667, 0.6667, 0.1682], ["Ga", 0.8333, 1.0, 0.1682], ["Ga", 0.6667, 0.1667, 0.1682], ["Ga", 0.8333, 0.5, 0.1682], ["Ga", 0.0, 0.8333, 0.1682], ["Ga", 1.0, 0.3333, 0.1682], ["N", 0.0, 0.5, 0.182], ["N", 0.1667, 0.8333, 0.182], ["N", 0.0, 0.0, 0.182], ["N", 0.1667, 0.3333, 0.182], ["N", 0.3333, 0.6667, 0.182], ["N", 0.3333, 0.1667, 0.182], ["N", 0.5, 0.5, 0.182], ["N", 0.6667, 0.8333, 0.182], ["N", 0.5, 0.0, 0.182], ["N", 0.6667, 0.3333, 0.182], ["N", 0.8333, 0.6667, 0.182], ["N", 0.8333, 0.1667, 0.182], ["Ga", 0.0, 0.5, 0.2242], ["Ga", 0.1667, 0.8333, 0.2242], ["Ga", 0.0, 0.0, 0.2242], ["Ga", 0.1667, 0.3333, 0.2242], ["Ga", 0.3333, 0.6667, 0.2242], ["Ga", 0.3333, 0.1667, 0.2242], ["Ga", 0.5, 0.5, 0.2242], ["Ga", 0.6667, 0.8333, 0.2242], ["Ga", 0.5, 0.0, 0.2242], ["Ga", 0.6667, 0.3333, 0.2242], ["Ga", 0.8333, 0.6667, 0.2242], ["Ga", 0.8333, 0.1667, 0.2242], ["N", 0.1667, 0.6667, 0.2381], ["N", 0.3333, 1.0, 0.2381], ["N", 0.1667, 0.1667, 0.2381], ["N", 0.3333, 0.5, 0.2381], ["N", 0.5, 0.8333, 0.2381], ["N", 0.5, 0.3333, 0.2381], ["N", 0.6667, 0.6667, 0.2381], ["N", 0.8333, 1.0, 0.2381], ["N", 0.6667, 0.1667, 0.2381], ["N", 0.8333, 0.5, 0.2381], ["N", 0.0, 0.8333, 0.2381], ["N", 1.0, 0.3333, 0.2381], ["H", 0.3333, 1.0, 0.2601], ["H", 0.1667, 0.1667, 0.2601], ["H", 0.3333, 0.5, 0.2601], ["H", 0.5, 0.8333, 0.2601], ["H", 0.6667, 0.6667, 0.2601], ["H", 0.6667, 0.1667, 0.2601], ["H", 0.8333, 0.5, 0.2601], ["H", 0.0, 0.8333, 0.2601], ["H", 1.0, 0.3333, 0.2601], ["O", 0.8482, 0.8509, 0.6965], ["Nb", 0.4966, 0.2302, 0.7256], ["O", 0.8979, 0.3162, 0.7472], ["O", 0.4749, 0.4722, 0.9628], ["O", 0.3633, 0.8022, 0.9116], ["Mg", 0.1816, 0.6813, 0.9401], ["O", 0.3843, 0.2247, 0.801], ["Mg", 0.6484, 0.3164, 0.8878], ["O", 0.1915, 0.3651, 0.8013], ["O", 0.2336, 0.7276, 0.8616], ["Mg", 0.6837, 0.8526, 0.7219], ["O", 0.0163, 0.8095, 0.8482], ["O", 0.3481, 0.6746, 0.9623], ["O", 0.0151, 0.1578, 0.6916], ["Mg", 0.7307, 0.1378, 0.7641], ["Mg", 0.1793, 0.677, 0.6591], ["Mg", 0.6452, 0.6702, 0.89], ["O", 0.1892, 0.4713, 0.866], ["O", 0.6244, 0.5698, 0.6851], ["Mg", 0.2254, 0.0363, 0.7907], ["O", 0.5124, 0.1759, 0.9124], ["O", 0.4516, 0.7724, 0.8078], ["Nb", 0.0531, 0.3334, 0.7685], ["Nb", 0.5326, 0.8507, 0.9373], ["O", 0.06, 0.7464, 0.7442], ["O", 0.3353, 0.4828, 0.6913], ["Mg", 0.9922, 0.5288, 0.7344], ["Nb", 0.2449, 0.8915, 0.7272], ["Mg", 0.9854, 0.3998, 0.8802], ["O", 0.1656, 0.323, 0.6451], ["Nb", 0.7387, 0.5087, 0.6746], ["O", 0.1709, 0.3622, 0.9616], ["Nb", 0.341, 0.3548, 0.8166], ["O", 0.9954, 0.6399, 0.91], ["Mg", 0.3082, 0.6629, 0.7786], ["O", 0.3583, 0.6842, 0.6466], ["O", 0.4046, 0.0505, 0.7042], ["O", 0.6733, 0.3788, 0.6443], ["O", 0.7132, 0.0042, 0.6938], ["O", 0.8527, 0.6617, 0.6468], ["O", 0.97, 0.9757, 0.6439], ["O", 0.7339, 0.471, 0.7953], ["O", 0.3168, 0.2419, 0.7023], ["O", 0.8652, 0.1718, 0.6457], ["O", 0.7432, 0.6955, 0.7479], ["O", 0.9905, 0.2405, 0.8989], ["Nb", 0.3251, 0.6358, 0.8819], ["Nb", 0.1631, 0.0087, 0.9376], ["Mg", 0.8673, 0.8517, 0.8489], ["O", 0.6403, 0.3353, 0.7012], ["Nb", 0.465, 0.9446, 0.8197], ["O", 0.6165, 0.1017, 0.8028], ["Nb", 0.9095, 0.7751, 0.7271], ["O", 0.3215, 0.1747, 0.6455], ["Mg", 0.619, 0.532, 0.771], ["O", 0.0228, 0.4982, 0.6465], ["O", 0.3469, 0.3742, 0.9136], ["O", 0.3622, 0.5767, 0.7468], ["O", 0.5902, 0.198, 0.7546], ["O", 0.5029, 0.5251, 0.8051], ["O", 0.659, 0.9965, 0.9144], ["O", 0.9114, 0.1687, 0.7904], ["Mg", 0.4071, 0.9895, 0.895], ["Mg", 0.5787, 0.257, 0.7961], ["O", 0.7359, 0.9623, 0.7573], ["O", 0.1069, 0.9138, 0.7019], ["Mg", 0.1207, 0.1015, 0.7212], ["O", 0.1105, 0.5251, 0.7705], ["O", 0.1653, 0.8426, 0.6452], ["O", 0.722, 0.6354, 0.8491], ["O", 0.8318, 0.6399, 0.9609], ["Mg", 0.0006, 0.8394, 0.664], ["O", 0.5041, 0.7521, 0.6993], ["Nb", 0.3395, 0.4922, 0.9403], ["O", 0.9345, 0.5282, 0.8553], ["Nb", 0.316, 0.3295, 0.6655], ["O", 0.8849, 0.5984, 0.7056], ["O", 0.6729, 0.3454, 0.9586], ["O", 0.4846, 0.6598, 0.9165], ["Nb", 0.088, 0.7498, 0.8758], ["O", 0.3072, 0.3065, 0.8538], ["O", 0.0506, 0.0235, 0.8027], ["Mg", 0.1807, 0.2748, 0.8869], ["O", 0.8211, 0.3522, 0.9103], ["O", 0.3187, 0.154, 0.9587], ["O", 0.2744, 0.7878, 0.694], ["O", 0.3046, 0.9291, 0.806], ["O", 0.7666, 0.8584, 0.8136], ["O", 0.1716, 0.8431, 0.9581], ["Mg", 0.6711, 0.1712, 0.9375], ["O", 0.1949, 0.9073, 0.9001], ["Mg", 0.033, 0.3556, 0.6705], ["Nb", 0.827, 0.5146, 0.934], ["O", 0.458, 0.4674, 0.6422], ["O", 0.9733, 0.9499, 0.7491], ["O", 0.1306, 0.0968, 0.9085], ["O", 0.0159, 0.9855, 0.9604], ["Nb", 0.7767, 0.5128, 0.835], ["O", 0.514, 0.9866, 0.9608], ["O", 0.4884, 0.3777, 0.7467], ["O", 0.4837, 0.9854, 0.858], ["Mg", 0.5132, 0.6447, 0.665], ["O", 0.4843, 0.6629, 0.8625], ["O", 0.9938, 0.5047, 0.9582], ["O", 0.6422, 0.34, 0.8466], ["O", 0.2742, 0.0501, 0.749], ["O", 0.3215, 0.7855, 0.7455], ["O", 0.123, 0.5147, 0.704], ["Mg", 0.5734, 0.7054, 0.8243], ["O", 0.2008, 0.5285, 0.9176], ["O", 0.4861, 0.0072, 0.6451], ["O", 0.8365, 0.1838, 0.9588], ["O", 0.6503, 0.8209, 0.9615], ["O", 0.6802, 0.4976, 0.9089], ["O", 0.6647, 0.8441, 0.6469], ["Mg", 0.3397, 0.3999, 0.7302], ["Nb", 0.3166, 0.6459, 0.7135], ["Mg", 0.4843, 0.3154, 0.9363], ["O", 0.1466, 0.2725, 0.7445], ["Mg", 0.8576, 0.0383, 0.9056], ["O", 0.8042, 0.8636, 0.8865], ["Nb", 0.8609, 0.0311, 0.6703], ["Mg", 0.9976, 0.3329, 0.9385], ["Nb", 0.8835, 0.9832, 0.7846], ["Mg", 0.5366, 0.8992, 0.6687], ["Mg", 0.3329, 0.0125, 0.6634]]}, "definitions": "The barrier for holes is the channel's valence edge less the insulator's, and that for electrons is the insulator's conduction edge less the channel's. By our own rule, the glass's valence edge passes over one filled level for every 20 anions, which in oxides usually puts it 0.2 to 0.7 eV under the highest, and with nitrogen can put it further. Its conduction edge passes over up to as many empty levels that are spread over fewer than ten atoms.", "run_times": ["r²SCAN and HSE06 on the channel's crystal (4 atoms): 11 s on 16 vCPUs (Intel Xeon).", "melt, quench and vibrations of the glass with PET-MAD, 6 runs (117 atoms): 2,154 to 2,867 s each on 4 vCPUs (AMD EPYC).", "r²SCAN relaxation of the glass in the DFT code, 6 runs (117 atoms): 114 to 798 s each on 16 vCPUs (AMD EPYC, Intel Xeon).", "levels of the glass in the DFT code, once with HSE06 and twice with dielectric-dependent PBE0, 6 runs (117 atoms): 265 to 1,353 s each on 16 vCPUs (AMD EPYC, Intel Xeon).", "melt and quench of the insulator on the channel with PET-MAD, 10 runs (294 atoms): 858 to 2,534 s each on 16 vCPUs (AMD EPYC, Intel Xeon).", "r²SCAN relaxation of the stack in the DFT code, 10 runs (384 atoms): 367 to 1,174 s each on 16 vCPUs (AMD EPYC, Intel Xeon)."]}